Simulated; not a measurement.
{"material": "amorphous Ga₀.₈Sr₀.₂O₁.₄ on 4H-SiC", "family": "amorphous insulators on GaN and silicon carbide", "design": {"channel": "4H-SiC", "host": "Ga", "guest": "Sr", "share": 0.2, "nitrogen": 0}, "what": "one periodic stack of amorphous Ga₀.₈Sr₀.₂O₁.₄ and 4H-SiC(0001), with two interfaces", "formula": "Ga36Sr9C120H24O75Si120", "method": "Quenched from the melt with the learned potential PET-MAD, and partly relaxed in r²SCAN with the channel's inner planes held. The barriers use this stack's line-up, HSE06 edges for the channel, and dielectric-dependent PBE0 edges for the vibrating glass. The channel is two mirrored halves, whose backs are capped with hydrogen and face each other across a gap.", "check_against_measurements": {"summary": "Barriers for holes were compared with 18 photoemission values from three groups, mostly of simple oxides on GaN. A change of insulator within one group's values was 0.63 eV off, against 1.03 eV for predicting no change, but among the metal oxides alone it was hardly better than predicting no change. Barriers for electrons failed the same check (1.6 eV off, no better than no change), and oxynitrides, the interface's own dipole and the other properties are unchecked.", "properties": {"barrier for holes": {"bar": "missed, with an error in a change of 0.63 eV, where 0.5 was allowed and predicting no change gives 1.03", "least_change_taken_as_resolved": "0.65 eV"}}, "failed": {"barrier for electrons": "an error in a change of 1.63 eV, against a bar of 0.50 and 1.60 for predicting no change"}}, "known_limit": "Against 12 measured cases on GaN and SiC, ten of this method's conduction edges were within about 0.8 eV, as often high as low. MgO's was about 3 eV too low, and that of an oxide of Al and Ti 1.5 eV too high. So a change in the barrier for electrons between insulators was no better than predicting none.", "caveats": ["By our own rule, a cell is partly crystallised if its cations' strongest Bragg peak is over half a perfect crystal's. Glassy ones have 0.15 to 0.4 of it, and some lie between.", "The hybrid's gaps of these glasses can miss those of real films by about 2 eV either way. Silica's is 9.9 eV against a measured 8.9 (Afanas'ev and Stesmans, 2000), and MgO's barriers on GaN are 2.3 eV for holes and 0.1 for electrons, against a measured 1.2 and 2.8 (Supardan and colleagues, 2019)."], "quench_ps": 13.8, "partly_crystallised": false, "strongest_bragg_peak_of_the_cations": 0.209, "barriers_ev": {"electrons": -1.13, "holes": 3.149}, "r2scan_gap_at_one_k_point_ev": 1.563, "largest_force_left_ev_angstrom": 0.046, "structure_from_learned_potential": {"lattice_angstrom": [[9.228, 5.328, 0.0], [-9.228, 5.328, 0.0], [0.0, 0.0, 46.205]], "sites_fractional": [["Si", 0.0011, 0.5026, 0.5936], ["Si", 0.1669, 0.8377, 0.5945], ["Si", 0.0016, 0.0031, 0.5921], ["Si", 0.169, 0.3376, 0.5922], ["Si", 0.3363, 0.6682, 0.5944], ["Si", 0.3333, 0.1724, 0.5923], ["Si", 0.5063, 0.5048, 0.592], ["Si", 0.6669, 0.8333, 0.5936], ["Si", 0.4956, 0.006, 0.5937], ["Si", 0.6668, 0.3373, 0.5922], ["Si", 0.8388, 0.6734, 0.593], ["Si", 0.8311, 0.1663, 0.5929], ["C", 0.1688, 0.6701, 0.5809], ["C", 0.3307, 0.0035, 0.5794], ["C", 0.167, 0.1708, 0.5788], ["C", 0.3366, 0.5031, 0.5794], ["C", 0.5005, 0.8379, 0.5808], ["C", 0.501, 0.3358, 0.5788], ["C", 0.6706, 0.6707, 0.5788], ["C", 0.8329, 0.0009, 0.5797], ["C", 0.6657, 0.1692, 0.5794], ["C", 0.835, 0.5038, 0.5795], ["C", 0.0029, 0.8372, 0.579], ["C", 0.0002, 0.3348, 0.5797], ["Si", 0.1671, 0.6674, 0.5394], ["Si", 0.3325, 0.0002, 0.5388], ["Si", 0.1667, 0.1673, 0.5383], ["Si", 0.3338, 0.5007, 0.5386], ["Si", 0.4999, 0.8341, 0.5393], ["Si", 0.5002, 0.3335, 0.5383], ["Si", 0.6675, 0.6675, 0.5384], ["Si", 0.8329, 1.0, 0.5388], ["Si", 0.6663, 0.1669, 0.5387], ["Si", 0.8337, 0.5007, 0.5387], ["Si", 0.0006, 0.8338, 0.5385], ["Si", 0.9999, 0.3335, 0.5388], ["C", 0.1667, 0.5, 0.5251], ["C", 0.3333, 0.8333, 0.5251], ["C", 0.1667, 1.0, 0.5251], ["C", 0.3333, 0.3333, 0.5251], ["C", 0.5, 0.6667, 0.5251], ["C", 0.5, 0.1667, 0.5251], ["C", 0.6667, 0.5, 0.5251], ["C", 0.8333, 0.8333, 0.5251], ["C", 0.6667, 1.0, 0.5251], ["C", 0.8333, 0.3333, 0.5251], ["C", 0.0, 0.6667, 0.5251], ["C", 0.0, 0.1667, 0.5251], ["Si", 0.1667, 0.5, 0.4841], ["Si", 0.3333, 0.8333, 0.4841], ["Si", 0.1667, 1.0, 0.4841], ["Si", 0.3333, 0.3333, 0.4841], ["Si", 0.5, 0.6667, 0.4841], ["Si", 0.5, 0.1667, 0.4841], ["Si", 0.6667, 0.5, 0.4841], ["Si", 0.8333, 0.8333, 0.4841], ["Si", 0.6667, 1.0, 0.4841], ["Si", 0.8333, 0.3333, 0.4841], ["Si", 0.0, 0.6667, 0.4841], ["Si", 0.0, 0.1667, 0.4841], ["C", 0.1667, 0.6667, 0.4705], ["C", 0.3333, 0.0, 0.4705], ["C", 0.1667, 0.1667, 0.4705], ["C", 0.3333, 0.5, 0.4705], ["C", 0.5, 0.8333, 0.4705], ["C", 0.5, 0.3333, 0.4705], ["C", 0.6667, 0.6667, 0.4705], ["C", 0.8333, 0.0, 0.4705], ["C", 0.6667, 0.1667, 0.4705], ["C", 0.8333, 0.5, 0.4705], ["C", 0.0, 0.8333, 0.4705], ["C", 0.0, 0.3333, 0.4705], ["Si", 0.1667, 0.6667, 0.4296], ["Si", 0.3333, 0.0, 0.4296], ["Si", 0.1667, 0.1667, 0.4296], ["Si", 0.3333, 0.5, 0.4296], ["Si", 0.5, 0.8333, 0.4296], ["Si", 0.5, 0.3333, 0.4296], ["Si", 0.6667, 0.6667, 0.4296], ["Si", 0.8333, 0.0, 0.4296], ["Si", 0.6667, 0.1667, 0.4296], ["Si", 0.8333, 0.5, 0.4296], ["Si", 0.0, 0.8333, 0.4296], ["Si", 0.0, 0.3333, 0.4296], ["C", 1.0, 0.5, 0.4161], ["C", 0.1667, 0.8333, 0.4161], ["C", 0.0, 0.0, 0.4161], ["C", 0.1667, 0.3333, 0.4161], ["C", 0.3333, 0.6667, 0.4161], ["C", 0.3333, 0.1667, 0.4161], ["C", 0.5, 0.5, 0.4161], ["C", 0.6667, 0.8333, 0.4161], ["C", 0.5, 1.0, 0.4161], ["C", 0.6667, 0.3333, 0.4161], ["C", 0.8333, 0.6667, 0.4161], ["C", 0.8333, 0.1667, 0.4161], ["Si", 1.0, 0.5, 0.3751], ["Si", 0.1667, 0.8333, 0.3751], ["Si", 0.0, 0.0, 0.3751], ["Si", 0.1667, 0.3333, 0.3751], ["Si", 0.3333, 0.6667, 0.3751], ["Si", 0.3333, 0.1667, 0.3751], ["Si", 0.5, 0.5, 0.3751], ["Si", 0.6667, 0.8333, 0.3751], ["Si", 0.5, 1.0, 0.3751], ["Si", 0.6667, 0.3333, 0.3751], ["Si", 0.8333, 0.6667, 0.3751], ["Si", 0.8333, 0.1667, 0.3751], ["C", 0.1667, 0.6667, 0.3615], ["C", 0.3333, 0.0, 0.3615], ["C", 0.1667, 0.1667, 0.3615], ["C", 0.3333, 0.5, 0.3615], ["C", 0.5, 0.8333, 0.3615], ["C", 0.5, 0.3333, 0.3615], ["C", 0.6667, 0.6667, 0.3615], ["C", 0.8333, 0.0, 0.3615], ["C", 0.6667, 0.1667, 0.3615], ["C", 0.8333, 0.5, 0.3615], ["C", 0.0, 0.8333, 0.3615], ["C", 0.0, 0.3333, 0.3615], ["H", 0.1667, 0.6667, 0.3383], ["H", 0.3333, 0.0, 0.3383], ["H", 0.1667, 0.1667, 0.3383], ["H", 0.3333, 0.5, 0.3383], ["H", 0.5, 0.8333, 0.3383], ["H", 0.5, 0.3333, 0.3383], ["H", 0.6667, 0.6667, 0.3383], ["H", 0.8333, 0.0, 0.3383], ["H", 0.6667, 0.1667, 0.3383], ["H", 0.8333, 0.5, 0.3383], ["H", 0.0, 0.8333, 0.3383], ["H", 0.0, 0.3333, 0.3383], ["Si", 0.0077, 0.5039, 0.0002], ["Si", 0.168, 0.8328, 0.0004], ["Si", 0.0017, 0.9966, 0.0008], ["Si", 0.1644, 0.3305, 0.9979], ["Si", 0.3345, 0.6698, 0.9978], ["Si", 0.3331, 0.1663, 0.9999], ["Si", 0.502, 0.5017, 0.9986], ["Si", 0.6697, 0.8337, 0.0005], ["Si", 0.5004, 0.0013, 0.002], ["Si", 0.6698, 0.3374, 0.0017], ["Si", 0.8365, 0.6669, 0.9996], ["Si", 0.8331, 0.1673, 0.9998], ["C", 0.1714, 0.6692, 0.0142], ["C", 0.333, 0.0009, 0.0142], ["C", 0.1676, 0.1667, 0.0132], ["C", 0.3324, 0.4999, 0.0112], ["C", 0.5018, 0.8334, 0.0132], ["C", 0.4996, 0.3343, 0.0134], ["C", 0.6687, 0.6666, 0.0137], ["C", 0.8354, 0.0013, 0.0135], ["C", 0.6689, 0.1686, 0.0143], ["C", 0.838, 0.5023, 0.0136], ["C", 0.0012, 0.832, 0.0139], ["C", 0.0006, 0.3328, 0.0132], ["Si", 0.1679, 0.6671, 0.0545], ["Si", 0.3329, 0.0002, 0.0547], ["Si", 0.1671, 0.167, 0.0542], ["Si", 0.3328, 0.4999, 0.0533], ["Si", 0.4998, 0.8326, 0.0543], ["Si", 0.4995, 0.3336, 0.0543], ["Si", 0.6669, 0.6664, 0.0543], ["Si", 0.8337, 0.0004, 0.0545], ["Si", 0.6675, 0.1671, 0.0548], ["Si", 0.8343, 0.5007, 0.0545], ["Si", 0.0, 0.8329, 0.0546], ["Si", 0.0002, 0.3332, 0.0541], ["C", 0.1667, 0.5, 0.068], ["C", 0.3333, 0.8333, 0.068], ["C", 0.1667, 1.0, 0.068], ["C", 0.3333, 0.3333, 0.068], ["C", 0.5, 0.6667, 0.068], ["C", 0.5, 0.1667, 0.068], ["C", 0.6667, 0.5, 0.068], ["C", 0.8333, 0.8333, 0.068], ["C", 0.6667, 1.0, 0.068], ["C", 0.8333, 0.3333, 0.068], ["C", 0.0, 0.6667, 0.068], ["C", 0.0, 0.1667, 0.068], ["Si", 0.1667, 0.5, 0.109], ["Si", 0.3333, 0.8333, 0.109], ["Si", 0.1667, 1.0, 0.109], ["Si", 0.3333, 0.3333, 0.109], ["Si", 0.5, 0.6667, 0.109], ["Si", 0.5, 0.1667, 0.109], ["Si", 0.6667, 0.5, 0.109], ["Si", 0.8333, 0.8333, 0.109], ["Si", 0.6667, 1.0, 0.109], ["Si", 0.8333, 0.3333, 0.109], ["Si", 0.0, 0.6667, 0.109], ["Si", 0.0, 0.1667, 0.109], ["C", 0.1667, 0.6667, 0.1226], ["C", 0.3333, 0.0, 0.1226], ["C", 0.1667, 0.1667, 0.1226], ["C", 0.3333, 0.5, 0.1226], ["C", 0.5, 0.8333, 0.1226], ["C", 0.5, 0.3333, 0.1226], ["C", 0.6667, 0.6667, 0.1226], ["C", 0.8333, 0.0, 0.1226], ["C", 0.6667, 0.1667, 0.1226], ["C", 0.8333, 0.5, 0.1226], ["C", 0.0, 0.8333, 0.1226], ["C", 0.0, 0.3333, 0.1226], ["Si", 0.1667, 0.6667, 0.1635], ["Si", 0.3333, 0.0, 0.1635], ["Si", 0.1667, 0.1667, 0.1635], ["Si", 0.3333, 0.5, 0.1635], ["Si", 0.5, 0.8333, 0.1635], ["Si", 0.5, 0.3333, 0.1635], ["Si", 0.6667, 0.6667, 0.1635], ["Si", 0.8333, 0.0, 0.1635], ["Si", 0.6667, 0.1667, 0.1635], ["Si", 0.8333, 0.5, 0.1635], ["Si", 0.0, 0.8333, 0.1635], ["Si", 0.0, 0.3333, 0.1635], ["C", 1.0, 0.5, 0.177], ["C", 0.1667, 0.8333, 0.177], ["C", 0.0, 0.0, 0.177], ["C", 0.1667, 0.3333, 0.177], ["C", 0.3333, 0.6667, 0.177], ["C", 0.3333, 0.1667, 0.177], ["C", 0.5, 0.5, 0.177], ["C", 0.6667, 0.8333, 0.177], ["C", 0.5, 1.0, 0.177], ["C", 0.6667, 0.3333, 0.177], ["C", 0.8333, 0.6667, 0.177], ["C", 0.8333, 0.1667, 0.177], ["Si", 1.0, 0.5, 0.218], ["Si", 0.1667, 0.8333, 0.218], ["Si", 0.0, 0.0, 0.218], ["Si", 0.1667, 0.3333, 0.218], ["Si", 0.3333, 0.6667, 0.218], ["Si", 0.3333, 0.1667, 0.218], ["Si", 0.5, 0.5, 0.218], ["Si", 0.6667, 0.8333, 0.218], ["Si", 0.5, 1.0, 0.218], ["Si", 0.6667, 0.3333, 0.218], ["Si", 0.8333, 0.6667, 0.218], ["Si", 0.8333, 0.1667, 0.218], ["C", 0.1667, 0.6667, 0.2316], ["C", 0.3333, 0.0, 0.2316], ["C", 0.1667, 0.1667, 0.2316], ["C", 0.3333, 0.5, 0.2316], ["C", 0.5, 0.8333, 0.2316], ["C", 0.5, 0.3333, 0.2316], ["C", 0.6667, 0.6667, 0.2316], ["C", 0.8333, 0.0, 0.2316], ["C", 0.6667, 0.1667, 0.2316], ["C", 0.8333, 0.5, 0.2316], ["C", 0.0, 0.8333, 0.2316], ["C", 0.0, 0.3333, 0.2316], ["H", 0.1667, 0.6667, 0.2548], ["H", 0.3333, 0.0, 0.2548], ["H", 0.1667, 0.1667, 0.2548], ["H", 0.3333, 0.5, 0.2548], ["H", 0.5, 0.8333, 0.2548], ["H", 0.5, 0.3333, 0.2548], ["H", 0.6667, 0.6667, 0.2548], ["H", 0.8333, 0.0, 0.2548], ["H", 0.6667, 0.1667, 0.2548], ["H", 0.8333, 0.5, 0.2548], ["H", 0.0, 0.8333, 0.2548], ["H", 0.0, 0.3333, 0.2548], ["Sr", 0.0139, 0.8114, 0.8246], ["Ga", 0.1729, 0.6843, 0.9435], ["O", 0.8086, 0.0591, 0.7107], ["O", 0.2102, 0.5697, 0.6829], ["O", 0.335, 0.1896, 0.6281], ["O", 0.0185, 0.3688, 0.7281], ["Sr", 0.1291, 0.3112, 0.8047], ["O", 0.674, 0.8292, 0.9648], ["O", 0.9578, 0.0678, 0.9109], ["O", 0.3126, 0.1295, 0.8839], ["O", 0.5595, 0.6197, 0.7843], ["O", 0.911, 0.5509, 0.8493], ["Ga", 0.2961, 0.2805, 0.8684], ["Ga", 0.9869, 0.1422, 0.9493], ["Sr", 0.1642, 0.9777, 0.9256], ["O", 0.3913, 0.3151, 0.8317], ["O", 0.299, 0.8394, 0.9137], ["O", 0.5788, 0.1664, 0.916], ["Ga", 0.8308, 0.3355, 0.6436], ["Ga", 0.0179, 0.6667, 0.8796], ["O", 0.6865, 0.7213, 0.9091], ["Ga", 0.8451, 0.8756, 0.8903], ["O", 0.6688, 0.3422, 0.6283], ["Ga", 0.7174, 0.7793, 0.7674], ["O", 0.0414, 0.7446, 0.69], ["O", 0.7976, 0.9867, 0.8645], ["Ga", 0.5077, 0.1764, 0.9508], ["Ga", 0.084, 0.6253, 0.7661], ["Ga", 0.7041, 0.6953, 0.6514], ["O", 0.3161, 0.2891, 0.7719], ["Sr", 0.4326, 0.9024, 0.7681], ["O", 0.9811, 0.8268, 0.8799], ["Ga", 0.3544, 0.8223, 0.8772], ["O", 0.6654, 0.5353, 0.6759], ["O", 0.7081, 0.2004, 0.7587], ["O", 0.4839, 0.7587, 0.8797], ["O", 0.683, 0.4181, 0.8032], ["O", 0.3149, 0.5691, 0.8235], ["O", 0.0267, 0.5158, 0.9655], ["Ga", 0.9824, 0.7824, 0.7259], ["O", 0.0032, 0.9939, 0.9652], ["O", 0.1664, 0.8495, 0.63], ["O", 0.5296, 0.5123, 0.6271], ["O", 0.5158, 0.5136, 0.9633], ["Ga", 0.4969, 0.1637, 0.8813], ["O", 0.7988, 0.7668, 0.7318], ["O", 0.0988, 0.2273, 0.6827], ["O", 0.3335, 0.6871, 0.9623], ["O", 0.8203, 0.29, 0.6811], ["O", 0.9908, 0.4909, 0.6287], ["Ga", 0.6512, 0.0029, 0.843], ["Ga", 0.5234, 0.5477, 0.7012], ["O", 0.3794, 0.4239, 0.6744], ["Ga", 0.9526, 0.1711, 0.8773], ["O", 0.6518, 0.8984, 0.7548], ["O", 0.5668, 0.867, 0.815], ["Ga", 0.1875, 0.6354, 0.8201], ["Ga", 0.3397, 0.1806, 0.8009], ["Sr", 0.6103, 0.9663, 0.6635], ["O", 0.6318, 0.337, 0.8638], ["O", 0.3422, 0.6573, 0.6294], ["Ga", 0.0238, 0.8511, 0.6552], ["Ga", 0.2149, 0.7438, 0.6925], ["O", 0.8185, 0.1664, 0.6283], ["Ga", 0.3568, 0.0413, 0.6568], ["O", 0.666, 0.3348, 0.9663], ["Ga", 0.5101, 0.6762, 0.8198], ["O", 0.7495, 0.1957, 0.8263], ["Ga", 0.2023, 0.5112, 0.7214], ["Ga", 0.5253, 0.3708, 0.6538], ["O", 0.195, 0.7734, 0.7938], ["Ga", 0.7956, 0.092, 0.7516], ["Ga", 0.0279, 0.0039, 0.7729], ["O", 0.4995, 0.0066, 0.8633], ["O", 0.3382, 0.1607, 0.9637], ["Sr", 0.5472, 0.8939, 0.9299], ["O", 0.8736, 0.8417, 0.79], ["O", 0.8332, 0.6665, 0.964], ["O", 0.6662, 0.8221, 0.6288], ["O", 0.9343, 0.62, 0.7476], ["O", 0.9632, 0.1331, 0.7694], ["O", 0.0142, 0.0106, 0.6273], ["O", 0.1637, 0.8283, 0.9652], ["Ga", 0.6776, 0.6692, 0.9489], ["O", 0.1464, 0.0566, 0.8056], ["O", 0.5026, 0.0146, 0.967], ["Ga", 0.7694, 0.8703, 0.704], ["O", 0.1817, 0.03, 0.6711], ["O", 0.1155, 0.2402, 0.8567], ["O", 0.5886, 0.7398, 0.6884], ["O", 0.8537, 0.6943, 0.6284], ["O", 0.3707, 0.5212, 0.7312], ["O", 0.8345, 0.1628, 0.9633], ["Ga", 0.1504, 0.1658, 0.6495], ["Ga", 0.2856, 0.5033, 0.6537], ["O", 0.1053, 0.9651, 0.7407], ["O", 0.4806, 0.018, 0.6286], ["Sr", 0.8445, 0.3701, 0.9306], ["O", 0.178, 0.3376, 0.6285], ["O", 0.4792, 0.2151, 0.6775], ["O", 0.556, 0.4402, 0.7302], ["O", 0.4005, 0.4312, 0.8924], ["O", 0.1449, 0.3079, 0.9626], ["O", 0.864, 0.8496, 0.673], ["O", 0.1888, 0.7337, 0.8549], ["Ga", 0.5218, 0.612, 0.8829], ["O", 0.2236, 0.6914, 0.7347], ["Ga", 0.4572, 0.4642, 0.7598], ["Ga", 0.8103, 0.3536, 0.8527], ["Ga", 0.6597, 0.241, 0.7945], ["O", 0.3721, 0.9127, 0.6838], ["O", 0.88, 0.2901, 0.8823], ["Sr", 0.2839, 0.1958, 0.7134], ["Sr", 0.7583, 0.4047, 0.7201], ["Ga", 0.5929, 0.4376, 0.8346], ["O", 0.6074, 0.6152, 0.8459], ["Ga", 0.9522, 0.2446, 0.6966], ["O", 0.4614, 0.1119, 0.7948], ["O", 0.0303, 0.6041, 0.9141], ["O", 0.0574, 0.4908, 0.7945]]}, "structure_after_r2scan": {"lattice_angstrom": [[9.228, 5.328, 0.0], [-9.228, 5.328, 0.0], [0.0, 0.0, 46.205]], "sites_fractional": [["Si", 0.0002, 0.5005, 0.5937], ["Si", 0.1668, 0.8361, 0.5943], ["Si", 0.0005, 0.0009, 0.5921], ["Si", 0.1673, 0.3352, 0.5922], ["Si", 0.3353, 0.6664, 0.5946], ["Si", 0.333, 0.1711, 0.5923], ["Si", 0.5055, 0.503, 0.5921], ["Si", 0.6666, 0.8314, 0.5937], ["Si", 0.4953, 0.0044, 0.5938], ["Si", 0.6663, 0.3356, 0.5923], ["Si", 0.8383, 0.6713, 0.5927], ["Si", 0.8303, 0.1643, 0.5928], ["C", 0.1682, 0.6684, 0.5811], ["C", 0.3307, 0.0025, 0.5796], ["C", 0.1662, 0.1689, 0.579], ["C", 0.3357, 0.5013, 0.5797], ["C", 0.5001, 0.8364, 0.5811], ["C", 0.5006, 0.3346, 0.579], ["C", 0.6698, 0.6688, 0.5789], ["C", 0.8323, 0.9992, 0.5798], ["C", 0.6652, 0.1678, 0.5795], ["C", 0.8344, 0.5022, 0.5797], ["C", 0.0024, 0.8355, 0.5791], ["C", 0.9995, 0.3332, 0.5797], ["Si", 0.167, 0.667, 0.5394], ["Si", 0.3325, 0.0001, 0.5388], ["Si", 0.1665, 0.1669, 0.5383], ["Si", 0.3337, 0.5004, 0.5387], ["Si", 0.4999, 0.834, 0.5394], ["Si", 0.5002, 0.3333, 0.5383], ["Si", 0.6674, 0.6672, 0.5384], ["Si", 0.8328, 0.9996, 0.5388], ["Si", 0.6661, 0.1666, 0.5387], ["Si", 0.8336, 0.5004, 0.5387], ["Si", 0.0006, 0.8335, 0.5385], ["Si", 0.9998, 0.3332, 0.5388], ["C", 0.1667, 0.5, 0.5251], ["C", 0.3333, 0.8333, 0.5251], ["C", 0.1667, 1.0, 0.5251], ["C", 0.3333, 0.3333, 0.5251], ["C", 0.5, 0.6667, 0.5251], ["C", 0.5, 0.1667, 0.5251], ["C", 0.6667, 0.5, 0.5251], ["C", 0.8333, 0.8333, 0.5251], ["C", 0.6667, 1.0, 0.5251], ["C", 0.8333, 0.3333, 0.5251], ["C", 0.0, 0.6667, 0.5251], ["C", 0.0, 0.1667, 0.5251], ["Si", 0.1667, 0.5, 0.4841], ["Si", 0.3333, 0.8333, 0.4841], ["Si", 0.1667, 1.0, 0.4841], ["Si", 0.3333, 0.3333, 0.4841], ["Si", 0.5, 0.6667, 0.4841], ["Si", 0.5, 0.1667, 0.4841], ["Si", 0.6667, 0.5, 0.4841], ["Si", 0.8333, 0.8333, 0.4841], ["Si", 0.6667, 1.0, 0.4841], ["Si", 0.8333, 0.3333, 0.4841], ["Si", 0.0, 0.6667, 0.4841], ["Si", 0.0, 0.1667, 0.4841], ["C", 0.1667, 0.6667, 0.4705], ["C", 0.3333, 0.0, 0.4705], ["C", 0.1667, 0.1667, 0.4705], ["C", 0.3333, 0.5, 0.4705], ["C", 0.5, 0.8333, 0.4705], ["C", 0.5, 0.3333, 0.4705], ["C", 0.6667, 0.6667, 0.4705], ["C", 0.8333, 0.0, 0.4705], ["C", 0.6667, 0.1667, 0.4705], ["C", 0.8333, 0.5, 0.4705], ["C", 0.0, 0.8333, 0.4705], ["C", 0.0, 0.3333, 0.4705], ["Si", 0.1667, 0.6667, 0.4296], ["Si", 0.3333, 0.0, 0.4296], ["Si", 0.1667, 0.1667, 0.4296], ["Si", 0.3333, 0.5, 0.4296], ["Si", 0.5, 0.8333, 0.4296], ["Si", 0.5, 0.3333, 0.4296], ["Si", 0.6667, 0.6667, 0.4296], ["Si", 0.8333, 0.0, 0.4296], ["Si", 0.6667, 0.1667, 0.4296], ["Si", 0.8333, 0.5, 0.4296], ["Si", 0.0, 0.8333, 0.4296], ["Si", 0.0, 0.3333, 0.4296], ["C", 1.0, 0.5, 0.4161], ["C", 0.1667, 0.8333, 0.4161], ["C", 0.0, 0.0, 0.4161], ["C", 0.1667, 0.3333, 0.4161], ["C", 0.3333, 0.6667, 0.4161], ["C", 0.3333, 0.1667, 0.4161], ["C", 0.5, 0.5, 0.4161], ["C", 0.6667, 0.8333, 0.4161], ["C", 0.5, 1.0, 0.4161], ["C", 0.6667, 0.3333, 0.4161], ["C", 0.8333, 0.6667, 0.4161], ["C", 0.8333, 0.1667, 0.4161], ["Si", 1.0, 0.5, 0.3751], ["Si", 0.1667, 0.8333, 0.3751], ["Si", 0.0, 0.0, 0.3751], ["Si", 0.1667, 0.3333, 0.3751], ["Si", 0.3333, 0.6667, 0.3751], ["Si", 0.3333, 0.1667, 0.3751], ["Si", 0.5, 0.5, 0.3751], ["Si", 0.6667, 0.8333, 0.3751], ["Si", 0.5, 1.0, 0.3751], ["Si", 0.6667, 0.3333, 0.3751], ["Si", 0.8333, 0.6667, 0.3751], ["Si", 0.8333, 0.1667, 0.3751], ["C", 0.1667, 0.6667, 0.3615], ["C", 0.3333, 0.0, 0.3615], ["C", 0.1667, 0.1667, 0.3615], ["C", 0.3333, 0.5, 0.3615], ["C", 0.5, 0.8333, 0.3615], ["C", 0.5, 0.3333, 0.3615], ["C", 0.6667, 0.6667, 0.3615], ["C", 0.8333, 0.0, 0.3615], ["C", 0.6667, 0.1667, 0.3615], ["C", 0.8333, 0.5, 0.3615], ["C", 0.0, 0.8333, 0.3615], ["C", 0.0, 0.3333, 0.3615], ["H", 0.1667, 0.6667, 0.3383], ["H", 0.3333, 0.0, 0.3383], ["H", 0.1667, 0.1667, 0.3383], ["H", 0.3333, 0.5, 0.3383], ["H", 0.5, 0.8333, 0.3383], ["H", 0.5, 0.3333, 0.3383], ["H", 0.6667, 0.6667, 0.3383], ["H", 0.8333, 0.0, 0.3383], ["H", 0.6667, 0.1667, 0.3383], ["H", 0.8333, 0.5, 0.3383], ["H", 0.0, 0.8333, 0.3383], ["H", 0.0, 0.3333, 0.3383], ["Si", 0.004, 0.5004, 0.0004], ["Si", 0.1652, 0.8297, 0.0005], ["Si", 0.9997, 0.994, 0.0009], ["Si", 0.1614, 0.3274, 0.9978], ["Si", 0.3313, 0.6665, 0.998], ["Si", 0.3306, 0.1633, 1.0], ["Si", 0.4989, 0.4983, 0.9987], ["Si", 0.6671, 0.8311, 0.0005], ["Si", 0.4983, 0.9989, 0.002], ["Si", 0.6673, 0.3346, 0.0016], ["Si", 0.8342, 0.6644, 0.9997], ["Si", 0.8307, 0.1646, 0.0001], ["C", 0.1684, 0.6662, 0.0142], ["C", 0.3308, 0.9979, 0.0142], ["C", 0.1655, 0.1644, 0.0132], ["C", 0.33, 0.4972, 0.0111], ["C", 0.4996, 0.8312, 0.013], ["C", 0.4976, 0.3318, 0.0134], ["C", 0.6663, 0.6642, 0.0136], ["C", 0.8333, 0.9987, 0.0134], ["C", 0.6667, 0.1663, 0.0142], ["C", 0.8353, 0.4996, 0.0135], ["C", 0.9992, 0.8297, 0.0139], ["C", 0.9983, 0.3305, 0.0132], ["Si", 0.1674, 0.6666, 0.0545], ["Si", 0.3324, 0.9995, 0.0547], ["Si", 0.1668, 0.1666, 0.0542], ["Si", 0.3322, 0.4993, 0.0534], ["Si", 0.4994, 0.8323, 0.0543], ["Si", 0.4991, 0.3331, 0.0543], ["Si", 0.6665, 0.666, 0.0543], ["Si", 0.8333, 0.9999, 0.0544], ["Si", 0.6673, 0.1668, 0.0548], ["Si", 0.8338, 0.5002, 0.0545], ["Si", 0.9997, 0.8325, 0.0546], ["Si", 0.9998, 0.3327, 0.0542], ["C", 0.1667, 0.5, 0.068], ["C", 0.3333, 0.8333, 0.068], ["C", 0.1667, 1.0, 0.068], ["C", 0.3333, 0.3333, 0.068], ["C", 0.5, 0.6667, 0.068], ["C", 0.5, 0.1667, 0.068], ["C", 0.6667, 0.5, 0.068], ["C", 0.8333, 0.8333, 0.068], ["C", 0.6667, 1.0, 0.068], ["C", 0.8333, 0.3333, 0.068], ["C", 0.0, 0.6667, 0.068], ["C", 0.0, 0.1667, 0.068], ["Si", 0.1667, 0.5, 0.109], ["Si", 0.3333, 0.8333, 0.109], ["Si", 0.1667, 1.0, 0.109], ["Si", 0.3333, 0.3333, 0.109], ["Si", 0.5, 0.6667, 0.109], ["Si", 0.5, 0.1667, 0.109], ["Si", 0.6667, 0.5, 0.109], ["Si", 0.8333, 0.8333, 0.109], ["Si", 0.6667, 1.0, 0.109], ["Si", 0.8333, 0.3333, 0.109], ["Si", 0.0, 0.6667, 0.109], ["Si", 0.0, 0.1667, 0.109], ["C", 0.1667, 0.6667, 0.1226], ["C", 0.3333, 0.0, 0.1226], ["C", 0.1667, 0.1667, 0.1226], ["C", 0.3333, 0.5, 0.1226], ["C", 0.5, 0.8333, 0.1226], ["C", 0.5, 0.3333, 0.1226], ["C", 0.6667, 0.6667, 0.1226], ["C", 0.8333, 0.0, 0.1226], ["C", 0.6667, 0.1667, 0.1226], ["C", 0.8333, 0.5, 0.1226], ["C", 0.0, 0.8333, 0.1226], ["C", 0.0, 0.3333, 0.1226], ["Si", 0.1667, 0.6667, 0.1635], ["Si", 0.3333, 0.0, 0.1635], ["Si", 0.1667, 0.1667, 0.1635], ["Si", 0.3333, 0.5, 0.1635], ["Si", 0.5, 0.8333, 0.1635], ["Si", 0.5, 0.3333, 0.1635], ["Si", 0.6667, 0.6667, 0.1635], ["Si", 0.8333, 0.0, 0.1635], ["Si", 0.6667, 0.1667, 0.1635], ["Si", 0.8333, 0.5, 0.1635], ["Si", 0.0, 0.8333, 0.1635], ["Si", 0.0, 0.3333, 0.1635], ["C", 1.0, 0.5, 0.177], ["C", 0.1667, 0.8333, 0.177], ["C", 0.0, 0.0, 0.177], ["C", 0.1667, 0.3333, 0.177], ["C", 0.3333, 0.6667, 0.177], ["C", 0.3333, 0.1667, 0.177], ["C", 0.5, 0.5, 0.177], ["C", 0.6667, 0.8333, 0.177], ["C", 0.5, 1.0, 0.177], ["C", 0.6667, 0.3333, 0.177], ["C", 0.8333, 0.6667, 0.177], ["C", 0.8333, 0.1667, 0.177], ["Si", 1.0, 0.5, 0.218], ["Si", 0.1667, 0.8333, 0.218], ["Si", 0.0, 0.0, 0.218], ["Si", 0.1667, 0.3333, 0.218], ["Si", 0.3333, 0.6667, 0.218], ["Si", 0.3333, 0.1667, 0.218], ["Si", 0.5, 0.5, 0.218], ["Si", 0.6667, 0.8333, 0.218], ["Si", 0.5, 1.0, 0.218], ["Si", 0.6667, 0.3333, 0.218], ["Si", 0.8333, 0.6667, 0.218], ["Si", 0.8333, 0.1667, 0.218], ["C", 0.1667, 0.6667, 0.2316], ["C", 0.3333, 0.0, 0.2316], ["C", 0.1667, 0.1667, 0.2316], ["C", 0.3333, 0.5, 0.2316], ["C", 0.5, 0.8333, 0.2316], ["C", 0.5, 0.3333, 0.2316], ["C", 0.6667, 0.6667, 0.2316], ["C", 0.8333, 0.0, 0.2316], ["C", 0.6667, 0.1667, 0.2316], ["C", 0.8333, 0.5, 0.2316], ["C", 0.0, 0.8333, 0.2316], ["C", 0.0, 0.3333, 0.2316], ["H", 0.1667, 0.6667, 0.2548], ["H", 0.3333, 0.0, 0.2548], ["H", 0.1667, 0.1667, 0.2548], ["H", 0.3333, 0.5, 0.2548], ["H", 0.5, 0.8333, 0.2548], ["H", 0.5, 0.3333, 0.2548], ["H", 0.6667, 0.6667, 0.2548], ["H", 0.8333, 0.0, 0.2548], ["H", 0.6667, 0.1667, 0.2548], ["H", 0.8333, 0.5, 0.2548], ["H", 0.0, 0.8333, 0.2548], ["H", 0.0, 0.3333, 0.2548], ["Sr", 0.0106, 0.8022, 0.8254], ["Ga", 0.1644, 0.6746, 0.9439], ["O", 0.7998, 0.0461, 0.7106], ["O", 0.2016, 0.5583, 0.6828], ["O", 0.3339, 0.1877, 0.6284], ["O", 0.0146, 0.3532, 0.7286], ["Sr", 0.1168, 0.2924, 0.8036], ["O", 0.6695, 0.8241, 0.9646], ["O", 0.9469, 0.0551, 0.911], ["O", 0.2983, 0.1083, 0.882], ["O", 0.5509, 0.6037, 0.7847], ["O", 0.899, 0.5346, 0.8495], ["Ga", 0.2843, 0.2611, 0.8671], ["Ga", 0.9814, 0.136, 0.9496], ["Sr", 0.1586, 0.9704, 0.9265], ["O", 0.3805, 0.2977, 0.8304], ["O", 0.2893, 0.8278, 0.9134], ["O", 0.5684, 0.1588, 0.9158], ["Ga", 0.8294, 0.3306, 0.6434], ["Ga", 0.0067, 0.6513, 0.8796], ["O", 0.6771, 0.7066, 0.9091], ["Ga", 0.8347, 0.8619, 0.8907], ["O", 0.6672, 0.3387, 0.6286], ["Ga", 0.7103, 0.7626, 0.7678], ["O", 0.0339, 0.7324, 0.6889], ["O", 0.7869, 0.97, 0.8642], ["Ga", 0.5035, 0.1727, 0.951], ["Ga", 0.0665, 0.605, 0.7659], ["Ga", 0.6986, 0.6841, 0.6505], ["O", 0.306, 0.2752, 0.771], ["Sr", 0.4193, 0.8773, 0.7678], ["O", 0.9689, 0.8105, 0.8805], ["Ga", 0.3425, 0.8046, 0.8773], ["O", 0.6565, 0.5253, 0.676], ["O", 0.7045, 0.1879, 0.7583], ["O", 0.4677, 0.7359, 0.8801], ["O", 0.6711, 0.3988, 0.8029], ["O", 0.3019, 0.5515, 0.8221], ["O", 0.0201, 0.5093, 0.9655], ["Ga", 0.9714, 0.7636, 0.7248], ["O", 0.0, 0.9896, 0.9651], ["O", 0.1667, 0.848, 0.63], ["O", 0.5284, 0.5082, 0.6275], ["O", 0.5106, 0.5078, 0.9633], ["Ga", 0.4849, 0.1472, 0.8811], ["O", 0.7901, 0.7528, 0.7319], ["O", 0.0898, 0.2123, 0.6829], ["O", 0.3277, 0.6811, 0.9623], ["O", 0.818, 0.2829, 0.681], ["O", 0.9897, 0.4871, 0.629], ["Ga", 0.6397, 0.9861, 0.843], ["Ga", 0.5142, 0.5385, 0.7008], ["O", 0.3694, 0.4148, 0.6746], ["Ga", 0.9413, 0.1551, 0.8771], ["O", 0.6457, 0.8843, 0.7563], ["O", 0.5524, 0.8477, 0.8158], ["Ga", 0.1731, 0.6166, 0.8199], ["Ga", 0.3323, 0.1656, 0.7993], ["Sr", 0.6069, 0.958, 0.663], ["O", 0.6197, 0.3192, 0.8631], ["O", 0.3408, 0.6543, 0.6297], ["Ga", 0.0184, 0.8448, 0.6543], ["Ga", 0.2072, 0.7326, 0.6917], ["O", 0.8171, 0.1625, 0.6283], ["Ga", 0.3506, 0.0305, 0.6564], ["O", 0.6625, 0.3312, 0.966], ["Ga", 0.4977, 0.6575, 0.82], ["O", 0.737, 0.1774, 0.8261], ["Ga", 0.1945, 0.5001, 0.7211], ["Ga", 0.5181, 0.3601, 0.6533], ["O", 0.1796, 0.7531, 0.7935], ["Ga", 0.7883, 0.0767, 0.7515], ["Ga", 0.0195, 0.9831, 0.7722], ["O", 0.4908, 0.9895, 0.8641], ["O", 0.3337, 0.156, 0.9637], ["Sr", 0.5335, 0.8802, 0.9308], ["O", 0.8668, 0.8234, 0.7903], ["O", 0.8303, 0.6639, 0.964], ["O", 0.6653, 0.817, 0.629], ["O", 0.9192, 0.5995, 0.7463], ["O", 0.9562, 0.1132, 0.7685], ["O", 0.0111, 0.0048, 0.6275], ["O", 0.159, 0.822, 0.9651], ["Ga", 0.6725, 0.6629, 0.9495], ["O", 0.1399, 0.0409, 0.8045], ["O", 0.5001, 0.0116, 0.9668], ["Ga", 0.761, 0.8568, 0.704], ["O", 0.1769, 0.0217, 0.6709], ["O", 0.1036, 0.224, 0.8562], ["O", 0.579, 0.7307, 0.6891], ["O", 0.8524, 0.6893, 0.6284], ["O", 0.3667, 0.5219, 0.7321], ["O", 0.8305, 0.1584, 0.9634], ["Ga", 0.1473, 0.1602, 0.6493], ["Ga", 0.2805, 0.4977, 0.6531], ["O", 0.0971, 0.9441, 0.7402], ["O", 0.4794, 0.0145, 0.6288], ["Sr", 0.8386, 0.3587, 0.9309], ["O", 0.1737, 0.3322, 0.6286], ["O", 0.4735, 0.2053, 0.6777], ["O", 0.5409, 0.4257, 0.7296], ["O", 0.3921, 0.4098, 0.8913], ["O", 0.1395, 0.3027, 0.9624], ["O", 0.8565, 0.8366, 0.6733], ["O", 0.1775, 0.7169, 0.8547], ["Ga", 0.5114, 0.5935, 0.8834], ["O", 0.2091, 0.6764, 0.7347], ["Ga", 0.4456, 0.4521, 0.7594], ["Ga", 0.7984, 0.337, 0.8524], ["Ga", 0.6506, 0.2235, 0.7936], ["O", 0.3652, 0.9014, 0.6836], ["O", 0.8676, 0.273, 0.8819], ["Sr", 0.2735, 0.182, 0.7131], ["Sr", 0.7383, 0.3867, 0.7184], ["Ga", 0.5818, 0.4206, 0.8341], ["O", 0.5945, 0.5963, 0.846], ["Ga", 0.9452, 0.2327, 0.6967], ["O", 0.4519, 0.0946, 0.7927], ["O", 0.0248, 0.5903, 0.9137], ["O", 0.0407, 0.4715, 0.7947]]}, "definitions": "The barrier for holes is the channel's valence edge less the insulator's, and that for electrons is the insulator's conduction edge less the channel's. By our own rule, the glass's valence edge passes over one filled level for every 20 anions, which in oxides usually puts it 0.2 to 0.7 eV under the highest, and with nitrogen can put it further. Its conduction edge passes over up to as many empty levels that are spread over fewer than ten atoms.", "run_times": ["r²SCAN and HSE06 on the channel's crystal (8 atoms): 8 s on 16 vCPUs (Intel Xeon).", "melt, quench and vibrations of the glass with PET-MAD, 6 runs (120 atoms): 3,420 to 3,560 s each on 4 vCPUs (AMD EPYC).", "r²SCAN relaxation of the glass in the DFT code, 6 runs (120 atoms): 211 to 1,237 s each on 16 vCPUs (AMD EPYC).", "levels of the glass in the DFT code, once with HSE06 and twice with dielectric-dependent PBE0, 6 runs (120 atoms): 498 to 1,607 s each on 16 vCPUs (AMD EPYC, Intel Xeon).", "melt and quench of the insulator on the channel with PET-MAD, 10 runs (288 atoms): 855 to 1,769 s each on 16 vCPUs (AMD EPYC, Intel Xeon).", "r²SCAN relaxation of the stack in the DFT code, 10 runs (384 atoms): 223 to 893 s each on 16 vCPUs (AMD EPYC, Intel Xeon)."]}